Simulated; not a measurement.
{"material": "ScAg on GaAs(110)", "family": "metallic compounds on III–V and II–VI semiconductors", "design": {"semiconductor": "GaAs", "face": "(110)", "contact": "ScAg"}, "name": "ScAg on GaAs(110)", "semiconductor": "GaAs", "semiconductor_face": "(110)", "contact": "ScAg", "contact_structure": "relaxed from COD 1509537", "contact_space_group": "Pm-3m", "spin": "none, so any magnetic order is left out", "terminating_element": null, "segregated_element": null, "method": "Periodic cells of alternating semiconductor and contact, each with two interfaces and its own orientation of the contact, which takes the strain. The learned potential PET-MAD chose each cell's endings and arrangement. Our DFT code then relaxed all but the semiconductor's middle in r²SCAN (PAW, 480 eV). A barrier joins r²SCAN's Fermi level to the bulk's HSE06 band edges through the electrostatic potential in that middle, with spin–orbit coupling in the valence edge. It and the interface energy are means of the cell's two interfaces. The interface energy is against the bulk semiconductor and the strained contact, whose strain energy is the learned potential's, at the chemical potentials given, which are in the middle of any range that is left free, and against the pure element for any added atoms. That with no reservoir has each cell at the potentials that favour it least, of those that the two crystals allow. A relaxation has settled once its forces are under 0.12 eV/Å and the next step promises under 0.03 eV, or once they are under 0.35 eV/Å and two steps have gained under 0.03 eV.", "check_against_measurements": {"summary": "This method failed its comparison with measurements on such contacts. Against 47 published barriers of cleanly laid contacts on III–V crystals, nearly all pure metals and two on an antimony-covered face, it was 0.30 eV off (root mean square), and 0.19 eV too low on average. The difference between two contacts on one crystal was 0.22 eV off, which is worse than the 0.17 eV of predicting none, though the difference between two semiconductors under one metal did beat that. These compounds, the ordered alloys and interface energies are unchecked. So these values are this method's, and aren't known to be a real contact's.", "properties": {}}, "notes": ["arsenic's chemical potential is against its layers as r²SCAN relaxed them, which lie much further apart than in grey arsenic", "every interface is clean and at 0 K; the search lets the outer 3 to 4 Å of each crystal mix, which for a reactive metal can take up most or all of the contact, as that may be only 11 Å thick", "the search is short and can miss the lowest arrangement, and the barriers have no image lowering or band bending", "the k-mesh is shifted to leave out the zone's centre, so states at a band's very edge aren't sampled; a negative barrier means that the Fermi level lies in the band, and its size is rough", "VASP supplied the band edges' small steps from the k-mesh to the true extrema, and the spin–orbit shift"], "caution": "Some of these results are doubtful; see the notes after them.", "electron_barrier_eV": 0.25, "hole_barrier_eV": 0.97, "hse06_band_gap_eV": 1.23, "interface_energy_J_per_m2": -0.94, "interface_energy_with_no_reservoir_J_per_m2": -0.46, "values_are": "means over the cells", "cells_without_a_result": 0, "barrier_standard_error_eV": 0.09, "barrier_standard_error_is": "from the difference between a cell's two interfaces", "chemical_potentials_against_the_elements_eV": {"Ga": -0.45, "As": -0.45, "Sc": -0.29, "Ag": -0.29}, "cells": [{"contact_face": "(110)", "contact_strains_percent": [-4.1, -4.1], "area_angstrom2": 45.5, "formula": "Ag16As28Ga22Sc19", "electron_barrier_eV": 0.31, "hole_barrier_eV": 0.91, "interface_energy_J_per_m2": -1.22, "rough_electron_barriers_at_the_semiconductors_upper_and_lower_faces_from_the_field_in_its_middle_eV": [0.59, 0.04], "k_mesh": [6, 4, 1], "largest_force_eV_per_angstrom": 0.084, "relaxation_settled": true, "thickest_mixed_layer_angstrom": 2.5, "contact_atoms": 35, "contact_atoms_over_3.6_angstrom_from_the_semiconductors": 14, "structure_from_the_learned_potential": {"lattice_angstrom": [[0.0, 5.671, 0.0], [-8.019, 0.0, 0.0], [-2.255, -0.983, 40.122]], "species": ["Ag", "Ag", "Sc", "Ag", "Sc", "Sc", "Ag", "Ag", "Ag", "As", "As", "Sc", "Sc", "As", "Sc", "Sc", "As", "As", "Ga", "Ga", "Ga", "Ga", "As", "As", "Ga", "As", "Ga", "As", "Ga", "As", "Ga", "As", "Ga", "As", "Ga", "As", "Ga", "As", "Ga", "As", "Ga", "As", "Ga", "As", "Ga", "As", "Ga", "As", "Ga", "As", "Ga", "As", "As", "As", "Ga", "Ga", "Ga", "Ga", "As", "As", "Sc", "Sc", "Sc", "Ag", "As", "As", "As", "Sc", "Ag", "Sc", "Sc", "Ag", "Ag", "Sc", "Sc", "Sc", "Ag", "Ag", "Ag", "Sc", "Sc", "Sc", "Ag", "Ag", "Ag"], "cartesian_positions_angstrom": [[-0.248, 5.0, -16.954], [-5.938, 1.006, -17.047], [-5.542, 3.824, -16.696], [-2.684, 3.554, -16.925], [-3.312, 0.759, -16.09], [-0.265, 2.171, -15.873], [-6.482, 5.324, -14.481], [-1.303, 5.073, -14.37], [-3.91, 4.106, -14.293], [-6.042, 2.272, -14.27], [-2.097, 2.003, -13.964], [-4.174, 0.978, -12.649], [-7.956, 1.483, -12.369], [-8.016, 4.383, -12.069], [-5.516, 3.756, -11.917], [-2.467, 3.67, -11.788], [-5.944, 1.515, -10.239], [-2.064, 1.481, -10.171], [-4.007, 5.477, -10.087], [-0.004, 5.688, -9.914], [-5.985, 2.798, -8.051], [-2.026, 2.794, -8.037], [-4.007, 4.248, -8.004], [-8.014, 4.213, -8.004], [-4.01, 0.0, -6.015], [-6.015, 1.418, -6.015], [0.0, 0.0, -6.015], [-2.005, 1.418, -6.015], [-2.005, 2.835, -4.01], [-4.01, 4.253, -4.01], [-6.015, 2.835, -4.01], [0.0, 4.253, -4.01], [0.0, 0.0, -2.005], [-2.005, 1.418, -2.005], [-4.01, 0.0, -2.005], [-6.015, 1.418, -2.005], [-6.015, 2.835, 0.0], [0.0, 4.253, 0.0], [-2.005, 2.835, 0.0], [-4.01, 4.253, 0.0], [-4.01, 0.0, 2.005], [-6.015, 1.418, 2.005], [0.0, 0.0, 2.005], [-2.005, 1.418, 2.005], [-2.005, 2.835, 4.01], [-4.01, 4.253, 4.01], [-6.015, 2.835, 4.01], [0.0, 4.253, 4.01], [0.0, 0.0, 6.015], [-2.005, 1.418, 6.015], [-4.01, 0.0, 6.015], [-6.015, 1.418, 6.015], [-4.012, 4.225, 7.971], [-8.01, 4.315, 8.077], [-6.042, 2.803, 8.041], [-1.969, 2.822, 8.031], [-4.07, 5.596, 9.948], [-7.987, 5.698, 10.215], [-6.016, 1.618, 10.236], [-2.01, 1.519, 10.236], [-1.836, 4.021, 11.588], [-6.265, 4.139, 11.794], [-3.942, 0.97, 12.397], [-1.305, 1.016, 13.423], [-4.003, 3.563, 13.033], [-0.125, 3.469, 13.612], [-6.08, 0.441, 13.756], [-2.436, 4.015, 15.017], [-4.928, 5.386, 16.122], [-5.62, 2.744, 15.025], [-7.801, 5.696, 15.658], [-8.169, 2.869, 16.237], [-2.519, 1.145, 16.061], [-6.598, 4.195, 18.45], [-3.895, 5.975, 18.711], [-1.151, 1.886, 18.592], [-6.356, 1.432, 17.834], [-3.92, 3.112, 17.563], [-1.501, 4.713, 17.808], [-6.592, 1.351, 20.787], [-3.893, 3.146, 20.541], [-9.157, 4.726, 20.662], [-6.348, 4.263, 21.394], [-3.919, 0.308, 21.646], [-9.548, 1.863, 21.438]]}, "structure_relaxed_in_r2scan": {"lattice_angstrom": [[0.0, 5.671, 0.0], [-8.019, 0.0, 0.0], [-2.271, -0.994, 40.063]], "species": ["Ag", "Ag", "Sc", "Ag", "Sc", "Sc", "Ag", "Ag", "Ag", "As", "As", "Sc", "Sc", "As", "Sc", "Sc", "As", "As", "Ga", "Ga", "Ga", "Ga", "As", "As", "Ga", "As", "Ga", "As", "Ga", "As", "Ga", "As", "Ga", "As", "Ga", "As", "Ga", "As", "Ga", "As", "Ga", "As", "Ga", "As", "Ga", "As", "Ga", "As", "Ga", "As", "Ga", "As", "As", "As", "Ga", "Ga", "Ga", "Ga", "As", "As", "Sc", "Sc", "Sc", "Ag", "As", "As", "As", "Sc", "Ag", "Sc", "Sc", "Ag", "Ag", "Sc", "Sc", "Sc", "Ag", "Ag", "Ag", "Sc", "Sc", "Sc", "Ag", "Ag", "Ag"], "cartesian_positions_angstrom": [[-0.224, 5.016, -16.932], [-5.902, 1.01, -17.037], [-5.517, 3.828, -16.64], [-2.648, 3.533, -16.905], [-3.264, 0.725, -16.085], [-0.25, 2.15, -15.857], [-6.467, 5.375, -14.475], [-1.262, 5.036, -14.371], [-3.884, 4.164, -14.247], [-6.1, 2.322, -14.246], [-2.116, 1.992, -13.956], [-4.205, 1.013, -12.663], [-7.95, 1.508, -12.388], [-8.051, 4.357, -12.047], [-5.532, 3.788, -11.964], [-2.481, 3.618, -11.739], [-5.946, 1.538, -10.256], [-2.069, 1.442, -10.136], [-4.034, 5.504, -10.086], [-0.0, 5.673, -9.926], [-5.994, 2.798, -8.07], [-2.031, 2.797, -8.052], [-4.018, 4.248, -7.996], [-8.018, 4.219, -7.991], [-4.01, 0.0, -6.015], [-6.015, 1.418, -6.015], [0.0, 0.0, -6.015], [-2.005, 1.418, -6.015], [-2.005, 2.835, -4.01], [-4.01, 4.253, -4.01], [-6.015, 2.835, -4.01], [0.0, 4.253, -4.01], [0.0, 0.0, -2.005], [-2.005, 1.418, -2.005], [-4.01, 0.0, -2.005], [-6.015, 1.418, -2.005], [-6.015, 2.835, 0.0], [0.0, 4.253, 0.0], [-2.005, 2.835, 0.0], [-4.01, 4.253, 0.0], [-4.01, 0.0, 2.005], [-6.015, 1.418, 2.005], [0.0, 0.0, 2.005], [-2.005, 1.418, 2.005], [-2.005, 2.835, 4.01], [-4.01, 4.253, 4.01], [-6.015, 2.835, 4.01], [0.0, 4.253, 4.01], [0.0, 0.0, 6.015], [-2.005, 1.418, 6.015], [-4.01, 0.0, 6.015], [-6.015, 1.418, 6.015], [-4.023, 4.236, 7.973], [-8.022, 4.329, 8.066], [-6.053, 2.82, 8.045], [-1.979, 2.831, 8.056], [-4.088, 5.588, 9.98], [-7.994, 5.731, 10.222], [-6.012, 1.629, 10.207], [-2.03, 1.524, 10.248], [-1.834, 4.038, 11.625], [-6.251, 4.116, 11.797], [-3.923, 0.911, 12.481], [-1.243, 0.972, 13.376], [-3.99, 3.499, 13.068], [-0.09, 3.444, 13.612], [-6.151, 0.461, 13.682], [-2.403, 4.004, 15.013], [-4.919, 5.378, 16.069], [-5.599, 2.684, 15.044], [-7.786, 5.698, 15.673], [-8.153, 2.858, 16.244], [-2.519, 1.153, 16.025], [-6.606, 4.173, 18.444], [-3.888, 5.968, 18.659], [-1.116, 1.863, 18.584], [-6.342, 1.404, 17.846], [-3.931, 3.101, 17.567], [-1.524, 4.7, 17.813], [-6.581, 1.315, 20.784], [-3.885, 3.163, 20.546], [-9.15, 4.726, 20.665], [-6.342, 4.226, 21.356], [-3.91, 0.3, 21.578], [-9.557, 1.867, 21.416]]}}, {"contact_face": "(100)", "contact_strains_percent": [1.7, -4.1], "area_angstrom2": 68.2, "formula": "Ag24As39Ga35Sc33", "electron_barrier_eV": 0.28, "hole_barrier_eV": 0.94, "interface_energy_J_per_m2": -0.89, "depth_of_the_deepest_atom_whose_bonding_differs_from_the_bulks_angstrom": 4.0, "k_mesh": [4, 4, 1], "largest_force_eV_per_angstrom": 0.057, "relaxation_settled": true, "thickest_mixed_layer_angstrom": 3.9, "contact_atoms": 57, "contact_atoms_over_3.6_angstrom_from_the_semiconductors": 30, "structure_from_the_learned_potential": {"lattice_angstrom": [[4.01, 5.671, 0.0], [-8.019, 5.671, 0.0], [2.426, -1.938, 40.955]], "species": ["Ag", "Ag", "Ag", "Ag", "Ag", "Ag", "Ga", "Sc", "As", "Sc", "Sc", "Sc", "As", "As", "As", "As", "Sc", "Sc", "As", "Ga", "Ga", "Sc", "Ga", "Ga", "Ga", "As", "Ga", "As", "As", "Ga", "As", "Ga", "As", "Ga", "As", "Ga", "As", "Ga", "As", "Ga", "As", "Ga", "As", "Ga", "As", "Ga", "As", "Ga", "As", "Ga", "As", "Ga", "As", "Ga", "As", "Ga", "As", "Ga", "As", "Ga", "As", "Ga", "As", "Ga", "As", "Ga", "As", "Ga", "As", "Ga", "As", "As", "Ga", "Ga", "As", "As", "Ga", "Ga", "Ga", "As", "Ga", "As", "Sc", "Sc", "Sc", "As", "As", "Ga", "As", "As", "Sc", "Sc", "Sc", "Sc", "Sc", "Ag", "Ag", "Ag", "Ag", "Ag", "Ag", "Sc", "Sc", "Sc", "Sc", "Sc", "Sc", "Ag", "Ag", "Ag", "Ag", "Ag", "Ag", "Sc", "Sc", "Sc", "Sc", "Sc", "Sc", "Ag", "Ag", "Ag", "Ag", "Ag", "Ag", "Sc", "Sc", "Sc", "Sc", "Sc", "Sc"], "cartesian_positions_angstrom": [[-7.042, 6.422, -15.49], [0.318, 4.592, -15.11], [-2.169, 6.581, -15.038], [-1.368, 2.299, -15.163], [-3.795, 4.137, -14.999], [-5.168, 8.75, -15.297], [0.455, 7.0, -14.043], [2.985, 5.416, -13.375], [-6.253, 5.156, -13.442], [1.085, 2.448, -13.061], [-1.73, 8.3, -12.773], [-3.977, 6.11, -12.658], [0.452, 5.083, -12.224], [-4.514, 8.729, -12.017], [-3.561, 3.65, -11.644], [-0.246, 1.197, -11.099], [-2.596, 10.306, -10.622], [-1.165, 3.666, -10.518], [-2.066, 7.257, -10.178], [-5.868, 7.387, -10.227], [0.451, 7.004, -10.186], [2.17, 4.792, -10.084], [-3.956, 5.601, -9.86], [-1.987, 2.574, -8.148], [-2.057, 8.502, -7.995], [0.09, 4.356, -8.158], [-5.979, 8.489, -7.988], [-3.982, 10.035, -8.103], [-3.974, 4.18, -7.922], [-4.01, 5.671, -6.015], [-2.005, 7.088, -6.015], [0.0, 0.0, -6.015], [-6.015, 7.088, -6.015], [0.0, 5.671, -6.015], [-2.005, 1.418, -6.015], [-2.005, 8.506, -4.01], [-4.01, 4.253, -4.01], [2.005, 2.835, -4.01], [-4.01, 9.924, -4.01], [-2.005, 2.835, -4.01], [0.0, 4.253, -4.01], [-4.01, 5.671, -2.005], [-2.005, 7.088, -2.005], [0.0, 0.0, -2.005], [-6.015, 7.088, -2.005], [0.0, 5.671, -2.005], [-2.005, 1.418, -2.005], [-2.005, 8.506, 0.0], [-4.01, 4.253, 0.0], [2.005, 2.835, 0.0], [-4.01, 9.924, 0.0], [-2.005, 2.835, 0.0], [0.0, 4.253, 0.0], [-4.01, 5.671, 2.005], [-2.005, 7.088, 2.005], [0.0, 0.0, 2.005], [-6.015, 7.088, 2.005], [0.0, 5.671, 2.005], [-2.005, 1.418, 2.005], [-2.005, 8.506, 4.01], [-4.01, 4.253, 4.01], [2.005, 2.835, 4.01], [-4.01, 9.924, 4.01], [-2.005, 2.835, 4.01], [0.0, 4.253, 4.01], [-4.01, 5.671, 6.015], [-2.005, 7.088, 6.015], [0.0, 0.0, 6.015], [-6.015, 7.088, 6.015], [0.0, 5.671, 6.015], [-2.005, 1.418, 6.015], [0.063, 4.198, 8.014], [-2.077, 8.622, 7.867], [-2.065, 2.876, 7.951], [-4.076, 4.334, 8.116], [-4.014, 10.15, 8.202], [-5.671, 8.232, 8.113], [-0.309, 6.1, 9.622], [0.386, 1.755, 10.542], [-2.436, 7.203, 9.891], [-5.059, 6.695, 10.077], [1.794, 7.369, 10.124], [1.892, 4.44, 10.237], [-2.943, 4.548, 10.616], [-2.54, 9.943, 10.695], [-4.834, 8.59, 11.918], [-0.308, 4.98, 11.976], [-2.074, 7.046, 12.488], [-7.774, 6.116, 12.723], [-4.519, 3.558, 12.559], [1.415, 7.02, 12.859], [-4.928, 6.236, 13.206], [0.821, 3.011, 13.46], [-2.213, 4.536, 13.846], [-3.173, 9.403, 13.88], [-2.442, 7.016, 15.353], [-7.118, 6.2, 15.408], [-4.614, 3.847, 15.329], [0.266, 5.337, 15.316], [-1.856, 2.181, 15.519], [-5.198, 8.606, 15.617], [2.555, 5.473, 17.082], [-2.818, 9.29, 17.254], [-0.16, 7.404, 17.21], [0.487, 2.793, 17.092], [-4.774, 6.305, 16.983], [-2.134, 4.58, 17.104], [-1.773, 2.273, 18.817], [-7.117, 6.105, 18.833], [-4.387, 4.152, 18.92], [0.093, 5.001, 18.918], [-5.202, 8.684, 18.85], [-2.551, 6.817, 18.89], [2.506, 5.521, 20.468], [-2.766, 9.247, 20.615], [-0.142, 7.397, 20.569], [0.477, 2.68, 20.671], [-4.829, 6.43, 20.61], [-2.156, 4.547, 20.774], [-1.967, 2.052, 22.446], [-7.331, 5.858, 22.298], [-4.478, 3.82, 22.562], [0.255, 5.19, 22.456], [-5.14, 8.988, 22.2], [-2.215, 6.963, 22.526], [2.515, 5.456, 24.164], [-2.951, 9.266, 24.136], [-0.084, 7.38, 24.667], [0.567, 2.607, 23.894], [-4.839, 6.49, 23.716], [-2.024, 4.474, 24.172]]}, "structure_relaxed_in_r2scan": {"lattice_angstrom": [[4.01, 5.671, 0.0], [-8.019, 5.671, 0.0], [2.369, -1.938, 40.785]], "species": ["Ag", "Ag", "Ag", "Ag", "Ag", "Ag", "Ga", "Sc", "As", "Sc", "Sc", "Sc", "As", "As", "As", "As", "Sc", "Sc", "As", "Ga", "Ga", "Sc", "Ga", "Ga", "Ga", "As", "Ga", "As", "As", "Ga", "As", "Ga", "As", "Ga", "As", "Ga", "As", "Ga", "As", "Ga", "As", "Ga", "As", "Ga", "As", "Ga", "As", "Ga", "As", "Ga", "As", "Ga", "As", "Ga", "As", "Ga", "As", "Ga", "As", "Ga", "As", "Ga", "As", "Ga", "As", "Ga", "As", "Ga", "As", "Ga", "As", "As", "Ga", "Ga", "As", "As", "Ga", "Ga", "Ga", "As", "Ga", "As", "Sc", "Sc", "Sc", "As", "As", "Ga", "As", "As", "Sc", "Sc", "Sc", "Sc", "Sc", "Ag", "Ag", "Ag", "Ag", "Ag", "Ag", "Sc", "Sc", "Sc", "Sc", "Sc", "Sc", "Ag", "Ag", "Ag", "Ag", "Ag", "Ag", "Sc", "Sc", "Sc", "Sc", "Sc", "Sc", "Ag", "Ag", "Ag", "Ag", "Ag", "Ag", "Sc", "Sc", "Sc", "Sc", "Sc", "Sc"], "cartesian_positions_angstrom": [[-6.952, 6.41, -15.453], [0.376, 4.6, -15.053], [-2.148, 6.588, -15.007], [-1.302, 2.241, -15.178], [-3.729, 4.068, -14.99], [-5.085, 8.703, -15.199], [0.524, 7.03, -13.985], [2.974, 5.376, -13.335], [-6.342, 5.075, -13.406], [1.065, 2.408, -13.064], [-1.729, 8.243, -12.756], [-4.06, 6.1, -12.756], [0.431, 5.053, -12.243], [-4.53, 8.692, -11.96], [-3.574, 3.679, -11.643], [-0.253, 1.174, -11.071], [-2.559, 10.292, -10.622], [-1.163, 3.633, -10.511], [-2.0, 7.238, -10.164], [-5.878, 7.351, -10.214], [0.534, 7.031, -10.179], [2.147, 4.797, -10.102], [-3.92, 5.626, -9.877], [-2.003, 2.636, -8.13], [-2.06, 8.49, -8.005], [0.118, 4.394, -8.151], [-5.997, 8.48, -7.991], [-3.988, 10.014, -8.102], [-4.005, 4.209, -7.919], [-4.01, 5.671, -6.015], [-2.005, 7.088, -6.015], [0.0, 0.0, -6.015], [-6.015, 7.088, -6.015], [0.0, 5.671, -6.015], [-2.005, 1.418, -6.015], [-2.005, 8.506, -4.01], [-4.01, 4.253, -4.01], [2.005, 2.835, -4.01], [-4.01, 9.924, -4.01], [-2.005, 2.835, -4.01], [0.0, 4.253, -4.01], [-4.01, 5.671, -2.005], [-2.005, 7.088, -2.005], [0.0, 0.0, -2.005], [-6.015, 7.088, -2.005], [0.0, 5.671, -2.005], [-2.005, 1.418, -2.005], [-2.005, 8.506, 0.0], [-4.01, 4.253, 0.0], [2.005, 2.835, 0.0], [-4.01, 9.924, 0.0], [-2.005, 2.835, 0.0], [0.0, 4.253, 0.0], [-4.01, 5.671, 2.005], [-2.005, 7.088, 2.005], [0.0, 0.0, 2.005], [-6.015, 7.088, 2.005], [0.0, 5.671, 2.005], [-2.005, 1.418, 2.005], [-2.005, 8.506, 4.01], [-4.01, 4.253, 4.01], [2.005, 2.835, 4.01], [-4.01, 9.924, 4.01], [-2.005, 2.835, 4.01], [0.0, 4.253, 4.01], [-4.01, 5.671, 6.015], [-2.005, 7.088, 6.015], [0.0, 0.0, 6.015], [-6.015, 7.088, 6.015], [0.0, 5.671, 6.015], [-2.005, 1.418, 6.015], [0.054, 4.185, 8.007], [-2.086, 8.637, 7.876], [-2.085, 2.881, 7.972], [-4.075, 4.336, 8.085], [-4.023, 10.141, 8.172], [-5.739, 8.306, 8.088], [-0.34, 6.095, 9.628], [0.216, 1.571, 10.681], [-2.441, 7.246, 9.893], [-5.249, 6.858, 10.174], [1.731, 7.422, 10.177], [1.875, 4.478, 10.24], [-3.064, 4.666, 10.646], [-2.618, 10.022, 10.792], [-4.859, 8.689, 11.964], [-0.39, 4.923, 11.925], [-2.072, 7.027, 12.486], [-7.782, 6.121, 12.936], [-4.56, 3.627, 12.592], [1.194, 7.003, 12.962], [-4.906, 6.316, 13.306], [0.819, 3.039, 13.442], [-2.24, 4.623, 13.873], [-3.096, 9.368, 13.937], [-2.367, 7.028, 15.392], [-7.046, 6.201, 15.524], [-4.592, 3.887, 15.403], [0.252, 5.269, 15.399], [-1.829, 2.228, 15.502], [-5.198, 8.604, 15.597], [2.584, 5.497, 17.048], [-2.814, 9.291, 17.276], [-0.123, 7.394, 17.195], [0.516, 2.831, 17.11], [-4.704, 6.332, 17.003], [-2.102, 4.576, 17.151], [-1.753, 2.229, 18.768], [-7.088, 6.129, 18.733], [-4.392, 4.121, 18.884], [0.167, 5.027, 18.892], [-5.188, 8.694, 18.84], [-2.492, 6.852, 18.909], [2.574, 5.526, 20.421], [-2.746, 9.265, 20.571], [-0.098, 7.398, 20.52], [0.488, 2.671, 20.613], [-4.818, 6.423, 20.531], [-2.136, 4.53, 20.697], [-1.936, 2.043, 22.385], [-7.274, 5.846, 22.296], [-4.47, 3.835, 22.457], [0.265, 5.182, 22.348], [-5.129, 8.959, 22.09], [-2.194, 6.943, 22.39], [2.514, 5.417, 24.041], [-2.909, 9.225, 24.023], [-0.108, 7.363, 24.521], [0.582, 2.617, 23.782], [-4.785, 6.5, 23.631], [-2.012, 4.469, 24.033]]}}, {"contact_face": "(100)", "contact_strains_percent": [4.0, -6.3], "area_angstrom2": 91.0, "formula": "Ag32As55Ga49Sc40", "electron_barrier_eV": 0.1, "hole_barrier_eV": 1.12, "interface_energy_J_per_m2": -0.96, "rough_electron_barriers_at_the_semiconductors_upper_and_lower_faces_from_the_field_in_its_middle_eV": [-0.04, 0.25], "depth_of_the_deepest_atom_whose_bonding_differs_from_the_bulks_angstrom": 4.0, "k_mesh": [4, 2, 1], "largest_force_eV_per_angstrom": 0.063, "relaxation_settled": true, "thickest_mixed_layer_angstrom": 4.7, "contact_atoms": 72, "contact_atoms_over_3.6_angstrom_from_the_semiconductors": 26, "structure_from_the_learned_potential": {"lattice_angstrom": [[4.01, 5.671, 0.0], [-12.029, 5.671, 0.0], [-4.043, -1.848, 41.686]], "species": ["As", "Ag", "Ga", "Ag", "Ag", "Ag", "Ga", "Ag", "As", "Ag", "Ag", "Ag", "Sc", "Sc", "Sc", "Sc", "As", "Sc", "Sc", "As", "As", "As", "Sc", "As", "As", "As", "Ga", "As", "Ga", "Ga", "Ga", "Ga", "Ga", "Ga", "As", "Ga", "As", "As", "As", "Ga", "As", "Ga", "As", "Ga", "As", "Ga", "As", "Ga", "As", "Ga", "As", "Ga", "As", "Ga", "As", "Ga", "As", "Ga", "As", "Ga", "As", "Ga", "As", "Ga", "As", "Ga", "As", "Ga", "As", "Ga", "As", "Ga", "As", "Ga", "As", "Ga", "As", "Ga", "As", "Ga", "As", "Ga", "As", "Ga", "As", "Ga", "As", "Ga", "As", "Ga", "As", "Ga", "As", "Ga", "As", "As", "As", "As", "As", "Ga", "Ga", "Ga", "Ga", "Ga", "Ga", "Ga", "Ga", "As", "As", "As", "As", "Sc", "As", "As", "As", "As", "Sc", "Sc", "Sc", "Sc", "Sc", "Sc", "Sc", "Sc", "As", "Ga", "Ga", "Ga", "Ag", "Ag", "Ag", "Ag", "Ag", "Ag", "Ag", "Ag", "Sc", "Sc", "Sc", "Sc", "Sc", "Sc", "Sc", "Sc", "Ag", "Ag", "Ag", "Ag", "Ag", "Ag", "Ag", "Ag", "Sc", "Sc", "Sc", "Sc", "Sc", "Sc", "Sc", "Sc", "Ag", "Ag", "Ag", "Ag", "Ag", "Ag", "Ag", "Ag", "Sc", "Sc", "Sc", "Sc", "Sc", "Sc", "Sc", "Sc"], "cartesian_positions_angstrom": [[-4.826, 7.506, -16.272], [-7.045, 4.41, -15.764], [-4.676, 2.935, -15.265], [-2.417, 5.579, -15.304], [0.077, 3.609, -15.042], [-7.62, 10.287, -14.887], [2.627, 6.604, -14.875], [-9.112, 5.702, -14.463], [-9.462, 8.317, -14.504], [0.084, 6.286, -14.096], [-2.916, 7.984, -13.936], [-5.639, 8.569, -14.029], [-5.178, 5.72, -13.838], [-2.383, 2.712, -12.913], [0.733, 1.515, -12.747], [2.292, 4.878, -12.627], [-7.453, 4.972, -12.544], [-7.784, 7.63, -12.256], [-2.087, 5.959, -12.272], [-7.123, 10.179, -12.024], [-0.191, 4.099, -12.079], [-4.094, 4.327, -11.891], [-4.463, 8.539, -11.402], [-1.998, 1.412, -10.375], [-9.911, 7.34, -10.237], [-6.102, 7.076, -9.942], [-8.093, 5.628, -10.054], [-2.095, 7.229, -10.031], [0.024, 5.624, -10.015], [-7.898, 11.44, -9.999], [-4.066, 5.634, -9.868], [-1.989, 2.726, -8.12], [-9.991, 8.536, -8.056], [-6.072, 8.506, -7.974], [-8.055, 4.209, -8.048], [-1.995, 8.52, -7.962], [-8.004, 9.993, -8.029], [-0.019, 4.218, -8.034], [-3.97, 4.177, -7.951], [-8.019, 5.671, -6.015], [-6.015, 7.088, -6.015], [-4.01, 5.671, -6.015], [-2.005, 7.088, -6.015], [0.0, 0.0, -6.015], [-10.024, 7.088, -6.015], [0.0, 5.671, -6.015], [-2.005, 1.418, -6.015], [-6.015, 8.506, -4.01], [-8.019, 4.253, -4.01], [-6.015, 2.835, -4.01], [-4.01, 4.253, -4.01], [2.005, 2.835, -4.01], [-8.019, 9.924, -4.01], [-2.005, 2.835, -4.01], [0.0, 4.253, -4.01], [-8.019, 5.671, -2.005], [-6.015, 7.088, -2.005], [-4.01, 5.671, -2.005], [-2.005, 7.088, -2.005], [-12.029, 5.671, -2.005], [-10.024, 7.088, -2.005], [0.0, 5.671, -2.005], [-2.005, 1.418, -2.005], [-6.015, 8.506, 0.0], [-8.019, 4.253, 0.0], [-6.015, 2.835, 0.0], [-4.01, 4.253, 0.0], [2.005, 2.835, 0.0], [-8.019, 9.924, 0.0], [-2.005, 2.835, 0.0], [0.0, 4.253, 0.0], [-8.019, 5.671, 2.005], [-6.015, 7.088, 2.005], [-4.01, 5.671, 2.005], [-2.005, 7.088, 2.005], [0.0, 0.0, 2.005], [-10.024, 7.088, 2.005], [0.0, 5.671, 2.005], [-2.005, 1.418, 2.005], [-6.015, 8.506, 4.01], [-8.019, 4.253, 4.01], [-6.015, 2.835, 4.01], [-4.01, 4.253, 4.01], [-10.024, 8.506, 4.01], [-8.019, 9.924, 4.01], [-2.005, 2.835, 4.01], [0.0, 4.253, 4.01], [-8.019, 5.671, 6.015], [-6.015, 7.088, 6.015], [-4.01, 5.671, 6.015], [-2.005, 7.088, 6.015], [0.0, 0.0, 6.015], [-10.024, 7.088, 6.015], [0.0, 5.671, 6.015], [-2.005, 1.418, 6.015], [-0.011, 4.248, 7.991], [-8.01, 9.913, 8.011], [-3.984, 4.208, 8.018], [-8.064, 4.194, 8.018], [-10.027, 8.518, 8.021], [-2.001, 8.434, 7.991], [-1.964, 2.747, 8.094], [-6.065, 8.411, 8.082], [-3.866, 5.679, 9.971], [-8.048, 11.348, 9.953], [-8.325, 5.742, 9.893], [0.189, 5.626, 9.957], [-6.082, 7.078, 10.174], [-10.113, 7.312, 10.165], [-1.975, 1.57, 10.228], [-1.932, 7.134, 10.154], [-6.11, 4.159, 10.504], [-4.105, 4.428, 12.226], [-7.97, 10.188, 12.082], [-0.041, 4.501, 12.09], [-8.224, 4.425, 12.029], [-8.029, 7.4, 12.403], [0.138, 1.761, 12.41], [-0.177, 7.334, 12.494], [-4.146, 7.281, 12.389], [-1.956, 4.502, 13.876], [2.023, 4.794, 13.708], [-6.341, 4.428, 13.92], [-6.099, 10.182, 13.898], [-1.993, 1.821, 14.108], [-6.033, 7.171, 14.369], [-2.253, 7.246, 14.493], [-9.809, 7.793, 14.602], [-11.913, 6.85, 15.657], [-4.182, 5.674, 15.435], [0.102, 6.373, 15.744], [-8.482, 5.776, 15.765], [-9.482, 10.235, 16.356], [-2.708, 3.423, 16.457], [-5.477, 3.17, 16.357], [-7.403, 8.471, 15.926], [-2.241, 6.148, 17.428], [-4.411, 8.575, 16.37], [-6.976, 10.674, 17.53], [-1.685, 1.216, 17.883], [-4.298, 3.212, 18.84], [-6.24, 5.728, 17.433], [-9.33, 7.712, 17.737], [0.085, 3.82, 17.212], [-1.712, 3.939, 19.478], [-4.117, 6.123, 19.609], [-6.657, 8.154, 18.939], [-9.642, 10.039, 19.36], [0.084, 5.998, 19.164], [-7.045, 2.996, 18.896], [-8.711, 5.24, 19.069], [-11.495, 7.704, 19.638], [-1.712, 6.908, 21.121], [-4.866, 8.532, 21.121], [-7.235, 10.737, 20.76], [-2.0, 1.457, 21.157], [-3.667, 4.067, 21.709], [-6.513, 5.366, 20.87], [-8.858, 7.742, 21.025], [0.393, 4.13, 21.589], [-1.573, 4.904, 23.447], [-3.989, 6.543, 22.9], [-7.098, 8.853, 23.056], [-9.284, 10.685, 22.982], [0.14, 7.247, 23.398], [-6.293, 3.391, 23.024], [-9.068, 5.362, 22.661], [-11.436, 7.142, 22.595], [-2.195, 6.959, 25.112], [-4.691, 8.838, 24.534], [-7.546, 11.056, 25.278], [-1.339, 2.334, 24.626], [-4.043, 4.164, 24.819], [-6.569, 6.091, 24.106], [-9.584, 8.096, 24.472], [0.897, 5.11, 25.206]]}, "structure_relaxed_in_r2scan": {"lattice_angstrom": [[4.01, 5.671, 0.0], [-12.029, 5.671, 0.0], [-4.06, -1.87, 41.62]], "species": ["As", "Ag", "Ga", "Ag", "Ag", "Ag", "Ga", "Ag", "As", "Ag", "Ag", "Ag", "Sc", "Sc", "Sc", "Sc", "As", "Sc", "Sc", "As", "As", "As", "Sc", "As", "As", "As", "Ga", "As", "Ga", "Ga", "Ga", "Ga", "Ga", "Ga", "As", "Ga", "As", "As", "As", "Ga", "As", "Ga", "As", "Ga", "As", "Ga", "As", "Ga", "As", "Ga", "As", "Ga", "As", "Ga", "As", "Ga", "As", "Ga", "As", "Ga", "As", "Ga", "As", "Ga", "As", "Ga", "As", "Ga", "As", "Ga", "As", "Ga", "As", "Ga", "As", "Ga", "As", "Ga", "As", "Ga", "As", "Ga", "As", "Ga", "As", "Ga", "As", "Ga", "As", "Ga", "As", "Ga", "As", "Ga", "As", "As", "As", "As", "As", "Ga", "Ga", "Ga", "Ga", "Ga", "Ga", "Ga", "Ga", "As", "As", "As", "As", "Sc", "As", "As", "As", "As", "Sc", "Sc", "Sc", "Sc", "Sc", "Sc", "Sc", "Sc", "As", "Ga", "Ga", "Ga", "Ag", "Ag", "Ag", "Ag", "Ag", "Ag", "Ag", "Ag", "Sc", "Sc", "Sc", "Sc", "Sc", "Sc", "Sc", "Sc", "Ag", "Ag", "Ag", "Ag", "Ag", "Ag", "Ag", "Ag", "Sc", "Sc", "Sc", "Sc", "Sc", "Sc", "Sc", "Sc", "Ag", "Ag", "Ag", "Ag", "Ag", "Ag", "Ag", "Ag", "Sc", "Sc", "Sc", "Sc", "Sc", "Sc", "Sc", "Sc"], "cartesian_positions_angstrom": [[-4.828, 7.424, -16.273], [-6.994, 4.383, -15.737], [-4.648, 2.876, -15.21], [-2.392, 5.434, -15.332], [0.013, 3.583, -15.088], [-7.589, 10.316, -14.847], [2.648, 6.614, -14.842], [-9.057, 5.647, -14.461], [-9.467, 8.277, -14.508], [0.084, 6.233, -14.089], [-2.968, 7.875, -14.03], [-5.765, 8.432, -14.068], [-5.133, 5.62, -13.824], [-2.43, 2.756, -12.951], [0.693, 1.522, -12.751], [2.333, 4.828, -12.697], [-7.441, 4.978, -12.51], [-7.842, 7.612, -12.245], [-2.095, 5.976, -12.271], [-7.099, 10.165, -12.015], [-0.176, 4.148, -12.099], [-4.092, 4.329, -11.791], [-4.516, 8.501, -11.566], [-2.013, 1.429, -10.361], [-9.939, 7.283, -10.196], [-6.088, 7.084, -9.916], [-8.074, 5.602, -10.052], [-2.071, 7.254, -10.026], [0.013, 5.618, -10.028], [-7.937, 11.413, -10.012], [-4.036, 5.692, -9.827], [-1.991, 2.726, -8.145], [-9.999, 8.53, -8.069], [-6.056, 8.522, -7.986], [-8.045, 4.243, -8.009], [-2.006, 8.54, -7.97], [-8.013, 9.982, -8.017], [-0.021, 4.225, -8.021], [-3.974, 4.194, -7.945], [-8.019, 5.671, -6.015], [-6.015, 7.088, -6.015], [-4.01, 5.671, -6.015], [-2.005, 7.088, -6.015], [0.0, 0.0, -6.015], [-10.024, 7.088, -6.015], [0.0, 5.671, -6.015], [-2.005, 1.418, -6.015], [-6.015, 8.506, -4.01], [-8.019, 4.253, -4.01], [-6.015, 2.835, -4.01], [-4.01, 4.253, -4.01], [2.005, 2.835, -4.01], [-8.019, 9.924, -4.01], [-2.005, 2.835, -4.01], [0.0, 4.253, -4.01], [-8.019, 5.671, -2.005], [-6.015, 7.088, -2.005], [-4.01, 5.671, -2.005], [-2.005, 7.088, -2.005], [-12.029, 5.671, -2.005], [-10.024, 7.088, -2.005], [0.0, 5.671, -2.005], [-2.005, 1.418, -2.005], [-6.015, 8.506, 0.0], [-8.019, 4.253, 0.0], [-6.015, 2.835, 0.0], [-4.01, 4.253, 0.0], [2.005, 2.835, 0.0], [-8.019, 9.924, 0.0], [-2.005, 2.835, 0.0], [0.0, 4.253, 0.0], [-8.019, 5.671, 2.005], [-6.015, 7.088, 2.005], [-4.01, 5.671, 2.005], [-2.005, 7.088, 2.005], [0.0, 0.0, 2.005], [-10.024, 7.088, 2.005], [0.0, 5.671, 2.005], [-2.005, 1.418, 2.005], [-6.015, 8.506, 4.01], [-8.019, 4.253, 4.01], [-6.015, 2.835, 4.01], [-4.01, 4.253, 4.01], [-10.024, 8.506, 4.01], [-8.019, 9.924, 4.01], [-2.005, 2.835, 4.01], [0.0, 4.253, 4.01], [-8.019, 5.671, 6.015], [-6.015, 7.088, 6.015], [-4.01, 5.671, 6.015], [-2.005, 7.088, 6.015], [0.0, 0.0, 6.015], [-10.024, 7.088, 6.015], [0.0, 5.671, 6.015], [-2.005, 1.418, 6.015], [-0.011, 4.252, 7.99], [-7.999, 9.91, 7.992], [-3.982, 4.222, 8.009], [-8.048, 4.196, 7.999], [-10.024, 8.524, 8.035], [-1.992, 8.436, 8.008], [-1.974, 2.759, 8.108], [-6.048, 8.404, 8.101], [-3.857, 5.668, 9.977], [-8.052, 11.352, 9.947], [-8.329, 5.721, 9.898], [0.176, 5.638, 9.976], [-6.088, 7.108, 10.188], [-10.107, 7.298, 10.15], [-1.964, 1.559, 10.222], [-1.92, 7.162, 10.165], [-6.112, 4.185, 10.564], [-4.102, 4.419, 12.252], [-7.966, 10.219, 12.078], [-0.013, 4.517, 12.101], [-8.259, 4.422, 12.047], [-8.002, 7.42, 12.355], [0.179, 1.789, 12.446], [-0.176, 7.352, 12.536], [-4.118, 7.29, 12.306], [-1.96, 4.553, 13.891], [2.046, 4.868, 13.73], [-6.362, 4.48, 13.938], [-6.115, 10.168, 13.949], [-1.922, 1.866, 14.147], [-5.958, 7.246, 14.324], [-2.3, 7.256, 14.477], [-9.72, 7.873, 14.595], [-11.767, 6.754, 15.631], [-4.227, 5.677, 15.475], [0.14, 6.396, 15.742], [-8.496, 5.764, 15.708], [-9.426, 10.181, 16.346], [-2.678, 3.454, 16.427], [-5.49, 3.19, 16.307], [-7.337, 8.382, 16.01], [-2.209, 6.203, 17.389], [-4.409, 8.534, 16.424], [-6.939, 10.565, 17.626], [-1.618, 1.228, 17.805], [-4.261, 3.335, 18.731], [-6.356, 5.713, 17.45], [-9.427, 7.676, 17.708], [0.091, 3.893, 17.242], [-1.706, 4.073, 19.523], [-4.163, 6.226, 19.486], [-6.821, 8.044, 19.002], [-9.627, 10.053, 19.314], [0.119, 6.149, 19.118], [-6.99, 3.112, 18.9], [-8.726, 5.374, 19.276], [-11.531, 7.771, 19.61], [-1.763, 6.883, 21.052], [-4.858, 8.611, 21.037], [-7.287, 10.801, 20.787], [-1.923, 1.542, 21.116], [-3.798, 3.959, 21.635], [-6.463, 5.471, 20.896], [-8.929, 7.802, 21.041], [0.454, 4.204, 21.509], [-1.613, 4.765, 23.253], [-4.049, 6.492, 22.726], [-7.094, 8.803, 23.014], [-9.289, 10.659, 22.896], [0.164, 7.142, 23.282], [-6.357, 3.337, 22.95], [-9.111, 5.365, 22.61], [-11.477, 7.214, 22.637], [-2.195, 6.832, 24.929], [-4.698, 8.718, 24.448], [-7.589, 11.007, 25.166], [-1.42, 2.348, 24.697], [-4.113, 4.113, 24.708], [-6.58, 6.023, 24.094], [-9.532, 8.047, 24.458], [0.897, 5.053, 25.106]]}}, {"contact_face": "(110)", "contact_strains_percent": [1.7, 1.7], "area_angstrom2": 68.2, "formula": "Ag24As40Ga35Sc26", "electron_barrier_eV": 0.31, "hole_barrier_eV": 0.92, "interface_energy_J_per_m2": -0.68, "rough_electron_barriers_at_the_semiconductors_upper_and_lower_faces_from_the_field_in_its_middle_eV": [0.12, 0.5], "k_mesh": [4, 4, 1], "largest_force_eV_per_angstrom": 0.046, "relaxation_settled": true, "thickest_mixed_layer_angstrom": 3.6, "contact_atoms": 50, "contact_atoms_over_3.6_angstrom_from_the_semiconductors": 21, "structure_from_the_learned_potential": {"lattice_angstrom": [[4.01, 5.671, 0.0], [-8.019, 5.671, 0.0], [3.029, -1.25, 39.761]], "species": ["Ag", "Ag", "Sc", "Sc", "Sc", "Ag", "Ag", "Sc", "Ag", "As", "Ag", "As", "Ag", "Ag", "Sc", "Sc", "Sc", "As", "As", "As", "Sc", "Sc", "As", "Ga", "As", "Ga", "Ga", "Ga", "Ga", "Ga", "As", "As", "As", "Ga", "As", "Ga", "As", "Ga", "As", "Ga", "As", "Ga", "As", "Ga", "As", "Ga", "As", "Ga", "As", "Ga", "As", "Ga", "As", "Ga", "As", "Ga", "As", "Ga", "As", "Ga", "As", "Ga", "As", "Ga", "As", "Ga", "As", "Ga", "As", "Ga", "As", "Ga", "As", "Ga", "As", "As", "As", "As", "Ga", "Ga", "Ga", "Ga", "Ga", "Ga", "As", "As", "As", "Sc", "Ga", "As", "As", "Sc", "Sc", "Sc", "Sc", "Ag", "Ag", "Ag", "Ag", "As", "Ga", "Sc", "Sc", "Ag", "Sc", "Ag", "Ag", "Sc", "Ag", "Ag", "Ag", "Ag", "Ag", "Sc", "Sc", "Sc", "Sc", "Ag", "Ag", "Ag", "Ag", "Sc", "Sc", "Sc", "Sc"], "cartesian_positions_angstrom": [[-1.993, 8.488, -16.696], [-3.752, 5.778, -16.382], [-6.862, 5.755, -16.192], [-2.922, 2.89, -16.212], [-0.886, 5.753, -16.145], [0.024, 2.934, -16.149], [2.251, 5.667, -16.086], [-4.836, 8.554, -15.927], [-5.039, 4.08, -14.493], [-6.543, 7.546, -14.097], [-2.63, 7.437, -14.175], [0.28, 6.988, -14.028], [-3.764, 10.11, -13.79], [-2.332, 4.595, -13.868], [-1.052, 1.461, -13.458], [0.701, 4.392, -13.302], [-4.706, 7.692, -12.059], [-4.699, 4.97, -12.085], [2.781, 4.936, -11.659], [-1.274, 3.438, -11.636], [0.102, 8.164, -11.579], [-2.875, 10.314, -10.461], [-2.346, 7.549, -10.314], [-0.04, 5.518, -10.356], [-6.234, 7.206, -9.919], [-0.874, 1.376, -10.07], [-4.027, 5.778, -9.837], [-1.853, 2.69, -8.094], [-2.114, 8.536, -7.978], [-6.039, 8.602, -7.938], [-0.022, 4.351, -8.082], [-4.064, 10.038, -8.054], [-3.946, 4.14, -8.033], [-4.01, 5.671, -6.015], [-2.005, 7.088, -6.015], [0.0, 0.0, -6.015], [-6.015, 7.088, -6.015], [0.0, 5.671, -6.015], [-2.005, 1.418, -6.015], [-2.005, 8.506, -4.01], [-4.01, 4.253, -4.01], [2.005, 2.835, -4.01], [-4.01, 9.924, -4.01], [-2.005, 2.835, -4.01], [0.0, 4.253, -4.01], [-4.01, 5.671, -2.005], [-2.005, 7.088, -2.005], [0.0, 0.0, -2.005], [-6.015, 7.088, -2.005], [0.0, 5.671, -2.005], [-2.005, 1.418, -2.005], [-2.005, 8.506, 0.0], [-4.01, 4.253, 0.0], [2.005, 2.835, 0.0], [-4.01, 9.924, 0.0], [-2.005, 2.835, 0.0], [0.0, 4.253, 0.0], [-4.01, 5.671, 2.005], [-2.005, 7.088, 2.005], [0.0, 0.0, 2.005], [-6.015, 7.088, 2.005], [0.0, 5.671, 2.005], [-2.005, 1.418, 2.005], [-2.005, 8.506, 4.01], [-4.01, 4.253, 4.01], [2.005, 2.835, 4.01], [-4.01, 9.924, 4.01], [-2.005, 2.835, 4.01], [0.0, 4.253, 4.01], [-4.01, 5.671, 6.015], [-2.005, 7.088, 6.015], [0.0, 0.0, 6.015], [-6.015, 7.088, 6.015], [0.0, 5.671, 6.015], [-2.005, 1.418, 6.015], [-4.065, 9.828, 7.945], [-3.961, 4.282, 8.011], [0.003, 4.217, 8.034], [-1.982, 8.544, 8.003], [-1.995, 2.805, 8.043], [-6.059, 8.371, 8.109], [-4.173, 11.268, 9.848], [-3.815, 5.767, 9.938], [-0.02, 5.521, 10.073], [1.978, 7.161, 10.135], [-1.967, 7.448, 10.196], [-6.066, 6.987, 10.285], [-1.903, 9.948, 11.646], [-0.707, 4.178, 12.101], [-3.291, 4.406, 12.028], [-4.534, 9.97, 11.962], [0.05, 7.273, 12.168], [-4.01, 7.355, 12.453], [-0.216, 1.411, 12.446], [1.525, 4.279, 13.777], [-1.654, 5.492, 14.106], [-3.251, 10.56, 14.223], [-1.753, 8.199, 14.27], [-4.438, 5.072, 14.394], [1.718, 6.928, 14.218], [-6.072, 7.298, 14.334], [-1.755, 3.163, 15.965], [-3.964, 8.474, 16.14], [3.106, 5.794, 16.33], [0.079, 6.058, 16.247], [-2.905, 5.797, 16.65], [1.133, 3.064, 16.509], [-5.991, 5.782, 16.679], [-0.704, 8.877, 16.72], [1.277, 7.467, 18.511], [-2.924, 9.971, 18.884], [-0.912, 4.356, 18.495], [-4.825, 7.426, 18.775], [2.15, 4.503, 18.701], [-1.842, 7.304, 18.809], [0.133, 1.629, 18.838], [-3.83, 4.528, 19.02], [3.089, 5.861, 21.191], [-0.94, 8.644, 21.31], [1.18, 3.101, 21.232], [-2.804, 6.055, 21.378], [-3.884, 8.74, 21.279], [0.108, 5.849, 20.909], [-5.898, 5.888, 21.206], [-1.829, 3.111, 21.084]]}, "structure_relaxed_in_r2scan": {"lattice_angstrom": [[4.01, 5.671, 0.0], [-8.019, 5.671, 0.0], [3.024, -1.247, 39.694]], "species": ["Ag", "Ag", "Sc", "Sc", "Sc", "Ag", "Ag", "Sc", "Ag", "As", "Ag", "As", "Ag", "Ag", "Sc", "Sc", "Sc", "As", "As", "As", "Sc", "Sc", "As", "Ga", "As", "Ga", "Ga", "Ga", "Ga", "Ga", "As", "As", "As", "Ga", "As", "Ga", "As", "Ga", "As", "Ga", "As", "Ga", "As", "Ga", "As", "Ga", "As", "Ga", "As", "Ga", "As", "Ga", "As", "Ga", "As", "Ga", "As", "Ga", "As", "Ga", "As", "Ga", "As", "Ga", "As", "Ga", "As", "Ga", "As", "Ga", "As", "Ga", "As", "Ga", "As", "As", "As", "As", "Ga", "Ga", "Ga", "Ga", "Ga", "Ga", "As", "As", "As", "Sc", "Ga", "As", "As", "Sc", "Sc", "Sc", "Sc", "Ag", "Ag", "Ag", "Ag", "As", "Ga", "Sc", "Sc", "Ag", "Sc", "Ag", "Ag", "Sc", "Ag", "Ag", "Ag", "Ag", "Ag", "Sc", "Sc", "Sc", "Sc", "Ag", "Ag", "Ag", "Ag", "Sc", "Sc", "Sc", "Sc"], "cartesian_positions_angstrom": [[-2.009, 8.524, -16.67], [-3.754, 5.794, -16.361], [-6.876, 5.782, -16.201], [-2.914, 2.903, -16.24], [-0.88, 5.745, -16.172], [-0.003, 2.942, -16.14], [2.262, 5.67, -16.075], [-4.854, 8.564, -15.972], [-5.066, 4.141, -14.484], [-6.535, 7.568, -14.092], [-2.619, 7.466, -14.139], [0.256, 7.041, -14.074], [-3.812, 10.1, -13.82], [-2.327, 4.618, -13.914], [-1.069, 1.474, -13.489], [0.688, 4.414, -13.315], [-4.729, 7.66, -12.087], [-4.665, 4.944, -12.044], [2.763, 4.974, -11.654], [-1.284, 3.418, -11.634], [0.071, 8.118, -11.617], [-2.898, 10.299, -10.515], [-2.351, 7.565, -10.286], [-0.06, 5.466, -10.359], [-6.245, 7.191, -9.916], [-0.895, 1.378, -10.091], [-4.038, 5.788, -9.804], [-1.852, 2.686, -8.107], [-2.093, 8.543, -7.978], [-6.019, 8.6, -7.957], [-0.012, 4.344, -8.072], [-4.032, 10.023, -8.038], [-3.93, 4.152, -8.007], [-4.01, 5.671, -6.015], [-2.005, 7.088, -6.015], [0.0, 0.0, -6.015], [-6.015, 7.088, -6.015], [0.0, 5.671, -6.015], [-2.005, 1.418, -6.015], [-2.005, 8.506, -4.01], [-4.01, 4.253, -4.01], [2.005, 2.835, -4.01], [-4.01, 9.924, -4.01], [-2.005, 2.835, -4.01], [0.0, 4.253, -4.01], [-4.01, 5.671, -2.005], [-2.005, 7.088, -2.005], [0.0, 0.0, -2.005], [-6.015, 7.088, -2.005], [0.0, 5.671, -2.005], [-2.005, 1.418, -2.005], [-2.005, 8.506, 0.0], [-4.01, 4.253, 0.0], [2.005, 2.835, 0.0], [-4.01, 9.924, 0.0], [-2.005, 2.835, 0.0], [0.0, 4.253, 0.0], [-4.01, 5.671, 2.005], [-2.005, 7.088, 2.005], [0.0, 0.0, 2.005], [-6.015, 7.088, 2.005], [0.0, 5.671, 2.005], [-2.005, 1.418, 2.005], [-2.005, 8.506, 4.01], [-4.01, 4.253, 4.01], [2.005, 2.835, 4.01], [-4.01, 9.924, 4.01], [-2.005, 2.835, 4.01], [0.0, 4.253, 4.01], [-4.01, 5.671, 6.015], [-2.005, 7.088, 6.015], [0.0, 0.0, 6.015], [-6.015, 7.088, 6.015], [0.0, 5.671, 6.015], [-2.005, 1.418, 6.015], [-4.056, 9.831, 7.935], [-3.952, 4.277, 7.993], [0.006, 4.222, 8.023], [-1.977, 8.542, 8.015], [-1.989, 2.796, 8.061], [-6.051, 8.369, 8.132], [-4.148, 11.239, 9.868], [-3.828, 5.737, 9.939], [-0.035, 5.566, 10.052], [2.003, 7.138, 10.129], [-1.974, 7.436, 10.18], [-6.049, 6.976, 10.291], [-1.911, 9.87, 11.704], [-0.697, 4.171, 12.069], [-3.267, 4.403, 12.006], [-4.535, 9.96, 11.969], [0.117, 7.306, 12.218], [-4.043, 7.333, 12.407], [-0.171, 1.414, 12.463], [1.531, 4.297, 13.806], [-1.624, 5.487, 14.087], [-3.258, 10.58, 14.243], [-1.807, 8.189, 14.23], [-4.451, 5.064, 14.382], [1.76, 6.948, 14.238], [-6.02, 7.324, 14.349], [-1.769, 3.171, 16.035], [-3.953, 8.513, 16.2], [3.07, 5.764, 16.332], [0.076, 6.048, 16.263], [-2.904, 5.823, 16.608], [1.134, 3.098, 16.501], [-6.002, 5.81, 16.689], [-0.745, 8.87, 16.694], [1.259, 7.485, 18.514], [-2.898, 9.947, 18.879], [-0.886, 4.362, 18.506], [-4.816, 7.451, 18.748], [2.165, 4.506, 18.706], [-1.852, 7.305, 18.783], [0.131, 1.648, 18.848], [-3.834, 4.534, 18.968], [3.087, 5.874, 21.167], [-0.953, 8.657, 21.246], [1.153, 3.121, 21.175], [-2.802, 6.037, 21.311], [-3.896, 8.729, 21.246], [0.108, 5.867, 20.881], [-5.905, 5.895, 21.168], [-1.83, 3.133, 21.064]]}}], "notes_on_the_results": {"notes": ["in cells 1, 2, 3 and 4 the two interfaces together are rich in the semiconductor's anions, as the search could choose among a face's endings and add atoms; a real contact with fewer to draw on could have another barrier", "at electron barriers under 0.23 eV the Fermi level is inside r²SCAN's own conduction band, whose electrons may hold the barrier up", "in all of its cells the two crystals have mixed, so the interface isn't abrupt: the barrier there is that of the mixed layer found, and not of the contact's own crystal and face, and the interface energy includes the heat of that reaction, as far as this thin cell and short search let it go", "the search could add or remove atoms at the chemical potentials given, as if from a reservoir, and the interface energy includes what that gained; had the two crystals been their only source, with pure elements left over, the same cells would give −0.46 J/m², or less if those elements reacted in turn", "the calculated gap is 0.2 to 0.4 eV narrower than the measured one"]}, "run_times": ["structure search with the learned potential PET-MAD, 4 runs (85 to 176 atoms): 467 to 642 s each on 16 vCPUs (AMD EPYC, Intel Xeon).", "r²SCAN relaxation in our DFT code, 3 runs (85 to 131 atoms): 68 to 166 s each on 16 vCPUs (AMD EPYC).", "r²SCAN single point in our DFT code (85 atoms): 675 s on 16 vCPUs (AMD EPYC).", "r²SCAN single point in our DFT code, 2 runs (125 to 131 atoms): 246 to 324 s each on 16 vCPUs (AMD EPYC, Intel Xeon).", "r²SCAN relaxation in our DFT code (176 atoms): 361 s on 60 vCPUs (Intel Xeon).", "r²SCAN single point in our DFT code (176 atoms): 107 s on 60 vCPUs (AMD EPYC)."]}